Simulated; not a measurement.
{"formula": "K2HgMnCl6", "space_group": "P-1", "property": "magnetic ground state among collinear orders", "method": {"name": "r²SCAN+U+rVV10 (U = 1.7 eV on Mn)", "program": "dft", "known_error": "On oxides and halides with a U in our tests, it told rightly whether a magnet has a net moment or is an antiferromagnet in 158 of 184, missed measured ordered moments by 0.3 μB on average, and gave an order to 10 of 11 that really have none. Its competing phases and elements may have used any of our builds. Put on one zero, their energies agreed within 0.13 meV per atom in nine of ten, but about one magnetic run in fifty ended in another state."}, "notes": ["The moments are spins alone, and a site's is that within a sphere whose radius is about 0.4 of its atom's shortest bond.", "The values with spin–orbit coupling rest on a further run, with no atom moved and the spins started along c. All the others leave it out.", "In our tests on five chlorides and bromides, the gap in r²SCAN with a U was up to 1.5 eV too narrow."], "caution": "Some of these results are doubtful; see the notes after them.", "values": {"magnetic_order": "antiferromagnetic", "kind_of_order_is_decided_in_this_method": true, "net_moment_μB_per_formula_unit": 0.0, "site_moments_μB": {"Mn": [4.45, -4.45]}, "with_spin_orbit": {"sizes_of_spin_moments_μB": {"Mn": 4.45}}, "without_it_on_the_same_k_points": {"sizes_of_spin_moments_μB": {"Mn": 4.45}}, "list_of_orders": [{"order": "the ground state's order (spins opposed in all of the Mn–Mn pairs at 7.00 Å, all at 7.05 Å, half at 7.19 Å, all at 7.23 Å and none at 7.26 Å)", "energy_meV_per_magnetic_atom": -14.4}, {"order": "spins opposed in all of the Mn–Mn pairs at 7.00 Å, all at 7.05 Å, half at 7.19 Å, none at 7.23 Å and all at 7.26 Å", "energy_meV_per_magnetic_atom": -14.3}, {"order": "spins opposed in none of the Mn–Mn pairs at 7.00 Å, none at 7.05 Å, all at 7.19 Å, all at 7.23 Å and all at 7.26 Å", "energy_meV_per_magnetic_atom": -13.1}, {"order": "spins opposed in none of the Mn–Mn pairs at 7.00 Å, all at 7.05 Å, all at 7.19 Å, none at 7.23 Å and none at 7.26 Å", "energy_meV_per_magnetic_atom": -9.9}, {"order": "parallel spins", "energy_meV_per_magnetic_atom": 0}]}, "structure": {"cell": {"a": 6.996, "b": 7.189, "c": 7.052, "alpha": 118.73, "beta": 90.27, "gamma": 119.07}, "sites": [["K", "2i", 0.2556, 0.499, 0.7389], ["Hg", "1a", 0, 0, 0], ["Mn", "1f", 0.5, 0, 0.5], ["Cl", "2i", 0.1916, 0.0023, 0.6793], ["Cl", "2i", 0.3037, 0.9654, 0.173], ["Cl", "2i", 0.2767, 0.5185, 0.2841]], "relaxed_in": "r²SCAN+U+rVV10 (U = 1.7 eV on Mn)", "starting_structure": "a calculated one from the Alexandria database"}, "ground_state": {"method": "r²SCAN+U+rVV10", "program": "dft", "energy_above_hull_meV_per_atom": 31}, "notes_on_the_results": {"notes": ["By their coarse meshes of k-points, the list's energies can be several meV off.", "Spins are opposed in all of the Mn–Mn pairs at 7.00 Å and in all at 7.05 Å. The spins form alternating (1 −1 1) layers, 5.0 Å apart. With its spins parallel, the net moment is 5.00 μB per formula unit, which counts the spin outside the spheres too.", "This is the lowest state found from eight collinear starts. The list's distances and energies, per Mn, are from rougher runs with fewer k-points, on the structure relaxed from parallel spins. With the full k-points, and relaxed only where that promised a gain, this state lies 14.4 meV per Mn below parallel spins. Relaxing this order promised next to no gain, so its structure is the one to which the parallel start relaxed. The list leaves out further states, from −9.8 up."]}}